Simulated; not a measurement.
{"formula": "V12InAl3", "space_group": "Pmmm", "property": "Bader charges", "method": {"name": "r²SCAN, with Bader's analysis of the density", "program": "our DFT code", "known_error": "In our tests on over 100 crystals, our DFT code's and VASP's mean charges of an element differed by 0.01 e in the median, and by about 0.3 e at most, in perchlorates, where our DFT code's match a calculation with all the electrons."}, "notes": ["Sites are numbered by element in the order of the structure's list, and are given only where an element's atoms differ by 0.05 e or more.", "A Bader charge is not an oxidation state: in a salt it's usually smaller, and in an alloy it also counts how the atoms share the space.", "Our own script averages the atoms' charges, and gives any maximum of the density on a bond between two like atoms of a non-metal or metalloid to those atoms.", "Electrons between the atoms, as in an electride, count as an atom's unless the density has a maximum there.", "The remaining notes are on the crystal's structure and ground state.", "r²SCAN can give a metal moments that are too large, or that the real one lacks, and can choose the wrong order."], "caution": "The crystal's structure or ground state is in some doubt; see the notes after the results.", "values": {"mean_charges_e": {"V": 0.21, "In": -1.15, "Al": -0.47}, "charges_of_unlike_sites_e": {"V1": 0.25, "V2": 0.19, "V3": 0.28, "V4": 0.16, "V5": 0.21, "Al1": -0.51, "Al2": -0.46}, "mean_basin_volumes_Å3": {"V": 13.8, "In": 21.3, "Al": 15.9}}, "structure": {"cell": {"a": 4.892, "b": 4.9, "c": 9.769}, "sites": [["V", "2i", 0.2409, 0, 0], ["V", "2j", 0.2545, 0, 0.5], ["V", "2r", 0, 0.5, 0.1311], ["V", "2r", 0, 0.5, 0.3762], ["V", "4v", 0.5, 0.2453, 0.2574], ["In", "1f", 0.5, 0.5, 0], ["Al", "1h", 0.5, 0.5, 0.5], ["Al", "2q", 0, 0, 0.2512]], "relaxed_in": "r²SCAN", "starting_structure": "a calculated one from the Alexandria database"}, "ground_state": {"method": "r²SCAN", "program": "our DFT code", "energy_above_hull_meV_per_atom": 92, "magnetic_order": "antiferromagnetic"}, "notes_on_the_results": {"notes": ["The remaining notes are on the crystal's structure and ground state.", "In its magnetic order, a distortion strains the crystal by up to 1.0% and shifts atoms by up to 0.06 Å, which is averaged out in the structure that is given."]}, "run_times": {"this_property": ["Our DFT code, r²SCAN single point with Bader charges (16 atoms, 384 k-points, spin-polarised): 5.7 min on 16 vCPUs (Intel Xeon)."]}}